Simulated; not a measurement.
{"formula": "Ba2O(OH)2", "space_group": "C2/m", "property": "effective masses", "method": {"name": "r²SCAN without spin–orbit coupling or phonons, as the bare bands' conductivity masses, averaged over each edge's carriers at 300 K", "program": "The DFT code and BoltzTraP2 26.3.1", "known_error": "In our tests against HSE06 with spin–orbit coupling, r²SCAN's mean masses were 8% off for the electrons of 12 semiconductors and 13% off for the holes of nine, which were mostly too light."}, "notes": ["A carrier's mass is the harmonic mean over directions.", "The distance to the next band is the least at one k-point, among the states within 0.1 eV of the edge.", "Coordinates of k are in the reciprocal axes of the conventional cell.", "The remaining notes are on the crystal's structure and ground state.", "The gap in r²SCAN is typically 20 to 30% too narrow, by our tests."], "structure": {"cell": {"a": 13.469, "b": 3.735, "c": 4.303, "beta": 97.49}, "sites": [["Ba", "4i", 0.3667, 0, 0.7886], ["O", "2a", 0, 0, 0], ["O", "4i", 0.1669, 0, 0.7055], ["H", "4i", 0.0976, 0, 0.762]], "relaxed_in": "r²SCAN", "starting_structure": "a calculated one from the Alexandria database"}, "values": {"electron_mass_mₑ": 0.72, "electron_masses_by_direction_mₑ": {"at 2° from c": 0.54, "along b": 0.56, "at 2° from the normal to the bc plane": 1.8}, "electron_density_of_states_mass_mₑ": 1.0, "effective_density_of_conduction_states_at_300_K_per_cm3": 2.7e+19, "conduction_bottom_at": "Γ", "distance_to_the_next_conduction_band_eV": 0.79, "hole_mass_mₑ": 2.5, "hole_masses_by_direction_mₑ": {"along a": 1.3, "along b": 3.3, "normal to the ab plane": 5.7}, "hole_density_of_states_mass_mₑ": 5.9, "effective_density_of_valence_states_at_300_K_per_cm3": 3.6e+20, "valence_top_at": "zone-boundary point k = (0.5, 0.5, 0)", "distance_to_the_next_valence_band_eV": 0.22}, "ground_state": {"method": "r²SCAN", "program": "dft", "energy_above_hull_meV_per_atom": 19, "magnetic_order": "none"}, "run_times": {"this_property": ["r²SCAN single point with band energies, 2 runs (7 atoms, 100 k-points): 7 s (bands at 254 k-points) and 12 s (bands at 152 k-points) on 4 vCPUs (AMD EPYC).", "r²SCAN single point with band energies, 3 runs (7 atoms, 100 k-points): from 5 s (bands at 320 k-points) to 9 s (bands at 294 k-points) on 16 vCPUs (AMD EPYC), summing to 20 s.", "BoltzTraP2, band interpolation and Boltzmann transport (7 atoms, 4 bands, 660 irreducible k-points): 16 s on 4 vCPUs (AMD EPYC).", "Together these used 7.7 vCPU-minutes."]}}